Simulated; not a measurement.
{"material": "amorphous Sn₇₅W₁₃In₁₂ oxide", "nominal_atomic_percent": {"In": 3.91, "O": 67.43, "Sn": 24.43, "W": 4.23}, "how_its_cells_were_made": "The learned potential PET-MAD-S 1.6 cooled 6 melts of about 99 atoms (starting temperature 3400 to 3800 K) at 76 to 83 K/ps, with its pressure corrected to DFT's, to 45% of their starting temperature, and then to 300 K in a few ps. VASP, in r²SCAN+rVV10 without spin, then relaxed each glass's atoms and volume at 0 K. Springs kept the hot anions from pairing. So fast a quench leaves more disorder than a real glass has, and the composition may really crystallise or unmix.", "cell": "Number 4 of 6. One cell's values scatter about the glass's.", "atoms_in_the_cell": {"In": 4, "O": 66, "Sn": 24, "W": 4}, "structure": {"method": "A learned potential's quench, last relaxed in r²SCAN+rVV10 by our DFT code.", "cubic_cell_side_angstrom": 10.79, "positions_angstrom": {"In": [[2.81, 10.15, 4.42], [1.88, 4.12, 7.28], [2.53, 4.21, 10.78], [0.49, 9.4, 10.25]], "O": [[7.33, 10.43, 5.74], [3.53, 5.96, 0.49], [5.27, 9.01, 6.04], [6.43, 3.42, 2.15], [2.58, 5.52, 8.82], [0.58, 2.2, 7.13], [10.72, 4.69, 8.41], [1.43, 4.11, 3.76], [4.29, 0.62, 0.99], [8.19, 5.7, 8.63], [8.57, 6.76, 5.67], [1.64, 0.33, 10.75], [8.65, 10.74, 9.35], [1.03, 2.68, 1.31], [10.4, 1.89, 9.71], [4.76, 0.1, 4.24], [8.67, 3.85, 6.79], [2.63, 1.54, 3.62], [3.96, 5.22, 3.18], [0.64, 5.42, 0.23], [9.98, 7.6, 9.99], [7.25, 0.79, 3.32], [6.36, 0.11, 8.09], [9.61, 9.56, 6.59], [9.67, 10.39, 4.15], [0.58, 10.23, 8.36], [3.77, 8.2, 4.0], [5.48, 6.24, 5.18], [7.75, 4.61, 4.07], [2.7, 6.37, 5.61], [7.25, 8.48, 4.13], [7.2, 8.76, 0.23], [2.27, 2.99, 9.13], [9.75, 10.65, 0.93], [8.02, 3.0, 9.61], [5.69, 3.91, 7.5], [9.33, 8.11, 2.8], [5.17, 3.23, 4.28], [8.96, 1.17, 7.09], [3.55, 2.99, 1.56], [4.36, 7.06, 7.62], [8.37, 6.51, 0.93], [4.93, 9.06, 9.32], [2.88, 9.02, 6.47], [5.98, 6.36, 9.78], [5.16, 3.57, 10.16], [6.9, 2.32, 5.57], [3.4, 3.51, 5.9], [7.76, 8.54, 8.13], [0.15, 7.21, 7.5], [2.03, 8.0, 9.52], [1.19, 10.7, 5.65], [1.69, 6.74, 2.64], [10.2, 5.41, 2.97], [0.39, 8.04, 4.9], [9.81, 2.4, 4.27], [0.55, 8.43, 1.25], [1.68, 10.29, 2.65], [0.39, 5.02, 5.9], [3.28, 0.4, 8.6], [4.62, 1.19, 6.56], [5.84, 6.68, 2.3], [4.09, 8.41, 0.81], [6.77, 0.9, 0.37], [6.09, 9.53, 2.35], [8.98, 2.64, 1.82]], "Sn": [[10.4, 6.68, 1.41], [10.56, 9.79, 2.49], [6.62, 4.48, 9.19], [7.9, 7.32, 9.77], [5.95, 5.08, 3.47], [8.77, 1.43, 0.12], [2.36, 1.16, 1.61], [9.58, 2.89, 8.2], [9.13, 8.46, 4.95], [3.65, 7.05, 2.24], [7.37, 7.91, 2.09], [1.06, 6.1, 4.4], [0.79, 6.4, 9.24], [0.87, 8.96, 6.8], [7.79, 2.68, 3.64], [3.96, 7.21, 9.71], [10.34, 1.0, 5.64], [5.45, 9.87, 0.38], [3.24, 3.41, 3.75], [5.4, 2.34, 0.86], [4.49, 10.11, 7.6], [1.51, 1.19, 8.89], [9.52, 5.63, 6.91], [10.65, 3.46, 2.68]], "W": [[8.01, 10.3, 7.76], [4.26, 7.35, 5.85], [5.26, 2.77, 6.17], [6.4, 10.24, 4.2]]}}, "density": {"method": "The volume that VASP's r²SCAN+rVV10 gave after the learned potential's quench.", "known_error": "It was 4% from the measured density (root mean square) in 45 oxide glasses and dense films.", "g_per_cm3": 6.74}, "thermal_conductivity": {"method": "Calculated by the harmonic theory of Allen and Feldman, in r²SCAN+rVV10 without spin, by our plane-wave PAW DFT code. That relaxed the cell's atoms again at its volume, to 0.003 eV/Å, and found its force constants by perturbation theory, at 500 eV and Γ. They were interpolated to 4×4×4 wavevectors, with the long-ranged forces of the Born charges. A mode's diffusivity sums its couplings to the others by the heat flux, and we gave that sum's delta function a Gaussian's standard deviation of 1.1 meV, which is four spacings of the lower half of the modes. The modes have Bose–Einstein statistics, and the structure is frozen at every temperature. Anharmonicity, the long free paths of sound waves, any electrons' heat and a film's interfaces are left out.", "known_error": "It usually reads low, and it failed its check on films. For about 55 bulk oxide glasses at room temperature, it gave a median 0.8 of the measured value, and 0.65 to 1.1 for eight in ten. About a quarter of those were measured as diffusivities, which we multiplied by our own heat capacities. For 19 oxide and nitride films the median was 0.8 too, but that range was 0.5 to 1.6, and it predicted the changes between one laboratory's films no better than assuming none. In–Zn and In–Ga–Zn oxides read 0.45 to 0.75, and no oxide of Hf or Zr could be checked. Other temperatures are nearly unchecked, and the cold values can be much lower still, as Si₃N₄'s was at 100 K.", "at_300_k_w_per_m_k": 0.746, "along_x_y_and_z_at_300_k_w_per_m_k": [0.687, 0.768, 0.784], "by_temperature_w_per_m_k": {"100 K": 0.407, "150 K": 0.543, "200 K": 0.635, "250 K": 0.7, "300 K": 0.746, "400 K": 0.804, "500 K": 0.836, "600 K": 0.855}}, "dielectric_response": {"method": "Perturbation theory in r²SCAN+rVV10 by our DFT code, on a shifted 2×2×2 mesh, with the ions' part from the harmonic modes at Γ. One soft mode can dominate that part in a cell.", "known_error": "These weren't themselves checked against measurements. In 356 oxide cells both constants were a median 2% above those of a method in VASP, whose static constant erred by about 25% against measured oxides. That one was 1.6 to 1.8 times too high for five of nine films with much La or Zr, and only 0.4 to 0.6 of the four highest measured constants, those of Nb₂O₅, SrTa₂O₆, LaLuO₃ and a bismuth borate.", "electronic_dielectric_constant": 4.34, "static_dielectric_constant": 15.2, "mean_born_charges_e": {"In": 3.54, "O": -2.1, "Sn": 4.22, "W": 5.78}}, "run_times": ["r²SCAN+rVV10 relaxation, perturbation theory with a field and Allen–Feldman sums in our DFT code (98 atoms): 646 s on 16 vCPUs (AMD EPYC)."]}